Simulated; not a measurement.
{"formula": "Zn3SnS2F6", "space_group": "P-3m1", "property": "band gap", "method": {"name": "HSE06, without phonons or spin–orbit coupling, but for the values that name the coupling", "program": "dft", "known_error": "In our tests on crystals other than halides to which it gave 4 to 6 eV, HSE06 missed 14 measured band gaps by 0.4 eV on average, nearly always too narrow, and 28 edges of absorption by as much, either way."}, "notes": ["The change that spin–orbit coupling makes to the gap is from HSE06 made self-consistent with it."], "values": {"band_gap_eV": 4.54, "gap_type": "indirect", "valence_top_at": "M", "conduction_bottom_at": "Γ", "least_direct_gap_eV": 4.7, "least_direct_gap_at": "Γ", "band_gap_with_spin_orbit_eV": 4.54, "least_direct_gap_with_spin_orbit_eV": 4.7}, "structure": {"cell": {"a": 6.618, "c": 4.778}, "sites": [["Zn", "3e", 0.5, 0, 0], ["Sn", "1b", 0, 0, 0.5], ["S", "2d", "1/3", "2/3", 0.2345], ["F", "6i", 0.1413, 0.8587, 0.741]], "relaxed_in": "r²SCAN", "starting_structure": "a calculated one from the Alexandria database"}, "ground_state": {"method": "r²SCAN", "program": "dft", "energy_above_hull_meV_per_atom": 75, "band_gap_eV": 3.72, "band_gap_with_spin_orbit_eV": 3.73, "magnetic_order": "none"}, "run_times": {"this_property": ["HSE06 single point with band energies, 2 runs (12 atoms, 36 k-points): 15 s (bands at 3 k-points) and 15 s (bands at 2 k-points) on 16 vCPUs (AMD EPYC).", "HSE06+SOC single point with band energies (12 atoms, 36 k-points, bands at 2 k-points): 1.9 min on 16 vCPUs (AMD EPYC).", "Together these used 38 vCPU-minutes."]}}